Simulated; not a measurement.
{"formula": "ScSbTe", "space_group": "I4/mmm", "property": "electric field gradients and quadrupole couplings", "method": {"name": "r²SCAN+rVV10", "program": "dft", "known_error": "In our tests on 74 crystals, 83 quadrupole couplings of various elements lay typically 10% from the measured ones, and within 25% four times in five, though small ones can be far off."}, "notes": ["The gradients are for atoms at rest. Vzz is the tensor's principal value of largest size. A coupling is the size of eQVzz/h, for the isotope's tabulated quadrupole moment Q (Stone, IAEA, INDC(NDS)-0833, 2021).", "Spin–orbit coupling is left out, which can move the gradients at and beside Sb and Te. In our tests it moved some heavy elements' by next to nothing, and Bi's in Bi₂Se₃ by over half."], "caution": "Some of these results are doubtful; see the notes after them.", "values": {"sites": {"Sc": {"Vzz_1e21_V_per_m2": -0.45, "asymmetry": 0.0, "isotope": "45Sc", "quadrupole_coupling_size_MHz": 2.39, "highest_NQR_line_MHz": 0.511}, "Sb": {"Vzz_1e21_V_per_m2": -32.8, "asymmetry": 0.08, "Vzz_axis": "along c", "isotope": "121Sb", "quadrupole_coupling_size_MHz": 430, "highest_NQR_line_MHz": 129}, "Te": {"Vzz_1e21_V_per_m2": -4.13, "asymmetry": 0.0}}}, "structure": {"cell": {"a": 4.132, "c": 17.845}, "sites": [["Sc", "4e", 0, 0, 0.1405], ["Sb", "4c", 0, 0.5, 0], ["Te", "4e", 0, 0, 0.3106]], "relaxed_in": "r²SCAN+rVV10", "starting_structure": "a calculated one from the Alexandria database"}, "ground_state": {"method": "r²SCAN+rVV10", "program": "dft", "energy_above_hull_meV_per_atom": 83, "magnetic_order": "none"}, "notes_on_the_results": {"notes": ["By Löwdin's projections, Sb's p orbital along the axis of Vzz holds 1.45 electrons, and the two across it 1.02 each on average. These counts move charge from anions to cations, so they compare only between sites with like neighbours, and to about 0.03 electron. In our tests such counts followed large changes of a gradient, but not always those of about 10%.", "At Sc and Te, a coarser mesh of k-points may change the gradient by up to a quarter, or by 0.04 × 10²¹ V/m² where it is small."]}, "run_times": {"this_property": ["r²SCAN+rVV10 single point with electric field gradients, 2 runs (6 atoms): 10 s (1,600 k-points) and 11 s (2,700 k-points) on 16 vCPUs (AMD EPYC).", "r²SCAN+rVV10 single point (6 atoms, 576 k-points): 18 s on 4 vCPUs (AMD EPYC).", "Together these used 6.8 vCPU-minutes."]}}